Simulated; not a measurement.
{"formula": "CsNiF3", "space_group": "R-3m", "property": "surface energy and band edges", "of": {"face": "(1 0 -1 0)", "terminations": ["CsF0.5 (out of Cs3Ni3F), with half a plane of F at 0.26 Å, half a plane of F at 0.89 Å, half a plane of F at 1.02 Å, Cs2.5Ni1.5F (out of Cs3Ni3F) at 1.78 Å, F at 2.04 Å, half a plane of F at 2.53 Å, 2 F at 2.66 Å, 2 F at 2.79 Å, half a plane of F at 3.29 Å and Cs3Ni3F at 3.55 Å beneath it as cut", "half a plane of F, with half a plane of F at 0.76 Å, Cs0.5Ni1.5 (out of Cs3Ni3F) at 1.51 Å, F at 1.78 Å, half a plane of F at 2.27 Å, half a plane of F at 2.40 Å, 2 F at 2.53 Å, half a plane of F at 3.03 Å, Cs2Ni3F0.5 (out of Cs3Ni3F) at 3.29 Å and F at 3.55 Å beneath it as cut"]}, "method": {"name": "r²SCAN+U (U = 2.4 eV on Ni) on a slab", "program": "dft"}, "notes": ["The cut isn't flat, but goes round some atoms.", "The cut breaks 27.7 Cs–F (3.07 to 3.19 Å) and 2.9 Ni–F (2.05 Å) bonds per nm², for the two new faces together.", "The slab's two sides differ, so its energy and stress are their means, and any pair of numbers is in the order of the terminations.", "With a U, the d or f electrons at a face may have several states, and no other was sought.", "The slab is bare and stoichiometric. A learned potential (PET-OMat) chose its cut and starting positions, from which r²SCAN+U relaxed it, with its middle held.", "The remaining notes are on the crystal's structure and ground state.", "In our tests on five chlorides and bromides, the gap in r²SCAN with a U was up to 1.5 eV too narrow. We have tested no fluoride, whose gap may be several eV too narrow.", "r²SCAN+U can choose the wrong magnetic order, or give one to a crystal that really has none."], "caution": "Some of these results are doubtful; see the notes after them.", "structure": {"cell": {"a": 6.149, "c": 22.292}, "sites": [["Cs", "3a", 0, 0, 0], ["Cs", "6c", 0, 0, 0.2147], ["Ni", "3b", 0, 0, 0.5], ["Ni", "6c", 0, 0, 0.3793], ["F", "9e", 0.5, 0, 0], ["F", "18h", 0.1421, 0.8579, 0.5595]], "relaxed_in": "r²SCAN+U (U = 2.4 eV on Ni)", "starting_structure": "a calculated one from the Materials Project", "slab": {"atoms": 180, "thickness_A": 10.7, "surface_cell": {"a": 6.15, "b": 44.59, "gamma": 90.0}}}, "values": {"mean_surface_energy_J_per_m2": null, "ionisation_energy_eV": null, "electron_affinity_eV": null}, "ground_state": {"method": "r²SCAN+U", "program": "dft", "energy_above_hull_meV_per_atom": 0, "magnetic_order": "antiferromagnetic"}, "notes_on_the_results": {"notes": ["More than 3.5 Å below the face, neighbouring atoms move 0.5 Å against each other as the slab relaxes, so it may no longer be a piece of this crystal. So its figures are unreliable, and none is given as a value."], "on_the_method": {"known_error": "None applies, since it gives no value."}}, "run_times": {"this_property": ["The learned potential PET-OMat, first guess at the structure, which DFT may not use (30 atoms): 10 s on 4 vCPUs (AMD EPYC).", "The learned potential PET-OMat, screening and relaxations of candidate slabs, 5 runs: from 9 s (at most 96 atoms) to 4.3 min (at most 200 atoms, 6 faces) on 16 vCPUs, summing to 13 min.", "r²SCAN+U single point, 15 runs (spin-polarised): from 21 s (60 atoms, 2 k-points, cell with vacuum) to 13 min (180 atoms, 4 k-points, cell with vacuum) on 16 vCPUs (AMD EPYC), summing to 44 min.", "r²SCAN+U single point, 3 runs (270 atoms, 4 k-points, spin-polarised, cell with vacuum): 10 to 12 min each on 32 vCPUs (AMD EPYC), summing to 33 min.", "r²SCAN+U relaxation in a fixed cell, 6 runs (spin-polarised, cell with vacuum): from 62 s (60 atoms, 6 k-points, 4 steps) to 2.8 min (90 atoms, 6 k-points, 5 steps) on 16 vCPUs (AMD EPYC), summing to 11 min.", "r²SCAN+U relaxation in a fixed cell, 3 runs (3 k-points, spin-polarised, cell with vacuum): from 5.2 min (180 atoms, 5 steps) to 18 min (270 atoms, 6 steps) on 32 vCPUs (AMD EPYC), summing to 30 min.", "r²SCAN+U single point with band energies, 3 runs (8 k-points, spin-polarised, cell with vacuum): from 3.7 min (90 atoms, bands at 14 k-points) to 9.7 min (150 atoms, bands at 17 k-points) on 16 vCPUs (AMD EPYC), summing to 18 min.", "r²SCAN+U single point with band energies (30 atoms, 16 k-points, bands at 1 k-point, spin-polarised): 21 s on 4 vCPUs (AMD EPYC).", "r²SCAN+U single point with band energies (270 atoms, 4 k-points, bands at 11 k-points, spin-polarised, cell with vacuum): 29 min on 32 vCPUs (AMD EPYC).", "HSE06 single point, 4 runs (spin-polarised): from 54 s (30 atoms, 16 k-points) to 3.5 min (90 atoms, 2 k-points, cell with vacuum) on 16 vCPUs (AMD EPYC), summing to 9.0 min.", "Together these used 75 vCPU-hours.", "These runs were for 5 cuts of its faces together."]}}